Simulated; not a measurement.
{"formula": "HfVGe", "space_group": "P4/nmm", "property": "magnetic moments under pressure", "method": {"name": "r²SCAN, from cells of slightly less and more volume with the shape and atoms relaxed, at 0 K", "program": "dft", "known_error": "In our tests of r²SCAN on three strongly magnetic metals, the net moment's fall with pressure was within 12% of the measured one in two of them, but three times too small in YFe₂, and in 29 crystals whose d ln m/d ln V was 1 or more, another meta-GGA found no magnetic order in half, and typically differed by a factor of two in the rest."}, "notes": ["The values leave out spin–orbit coupling."], "caution": "The crystal's structure or ground state is in some doubt; see the notes after the results.", "structure": {"origin_choice": 2, "cell": {"a": 3.691, "c": 7.26}, "sites": [["Hf", "2c", 0.25, 0.25, 0.3622], ["V", "2a", 0.75, 0.25, 0], ["Ge", "2c", 0.25, 0.25, 0.7495]], "relaxed_in": "r²SCAN", "starting_structure": "a calculated one from the Open Quantum Materials Database"}, "values": {"log_moment_slope_with_log_volume": 11.9, "hydrostatic_bulk_modulus_GPa": 145}, "ground_state": {"method": "r²SCAN", "program": "dft", "energy_above_hull_meV_per_atom": 0, "magnetic_order": "antiferromagnetic", "kind_of_order_is_decided_in_this_method": false}, "notes_on_the_results": {"notes": ["With 2% less and more volume (steps of 0.02 in ln V), and the shape and atoms relaxed, in the same magnetic order, the pressure changes by +3.02 and −2.76 GPa, which is a bulk modulus of 145 GPa. Each 1% of volume changes a by 0.36% and c by 0.28%.", "The integral of the spin density's size, which is 0.28 μB per atom, changes by −25.99% when squeezed and by +21.48% when stretched, so d ln m/d ln V is 11.87.", "The remaining notes are on the crystal's structure and ground state.", "The magnetic order is undecided, since the lowest states are too close to rank with confidence. Only some starts reach its moments, and DFT often gives such a metal moments that the real one lacks, so this one's may not be real."]}, "run_times": {"this_property": ["r²SCAN relaxation in a fixed cell, 6 runs (12 atoms, 484 k-points, spin-polarised): from 22 s (1 step) to 2.0 min (3 steps) on 16 vCPUs, summing to 7.8 min."]}}